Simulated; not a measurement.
{"formula": "ZnInGaO4", "crystal": "ordered InGaZnO4", "space_group": "R3m", "property": "how much a point defect lowers the lattice thermal conductivity", "of": {"defect": "Al on Ga's site", "site": "3a (0, 0, 0.4313)", "charge": 0, "unpaired_electrons": 0, "guest's_distance_from_that_site_in_r²SCAN_Å": 0.01, "masses_amu": {"Al": 27.0, "Ga": 69.7}, "1e20_per_cm3_as_percent_of_the_atoms": 0.12}, "series": ["Defects on Ga's site in ordered InGaZnO4, at a charge of 0, as scatterers of heat", "Al on Ga's site in ordered InGaZnO4, at each charge, as a scatterer of heat", "Al on Ga's site in different crystals, at a charge of 0, as a scatterer of heat"], "method": {"programs": "VASP 6.6.1 for the forces, phono3py 4.13 for three-phonon scattering and the Boltzmann equation, FourPhonon 1.3 for four-phonon scattering, and our own scripts for the sum over the three lowest branches, isotope scattering (by Tamura's formula), relaxations, force constants and T-matrix", "steps": ["The defect's spin and starting structure were taken from a separate search of ours in VASP, among several structures.", "It was relaxed in r²SCAN in supercells of 63 and 175 sites, and from r²SCAN's structure in HSE06 and in PBEsol in 63, each at that method's own lattice constants. Its distances and stretching constants are given for the large supercell in r²SCAN, and for the small one in the other two.", "In each of those, force constants were calculated for the guest and its first neighbours, and for any far-moved or spin-bearing atoms and their neighbours, by moves of ±0.02 Å, with symmetry used for equivalent atoms. In r²SCAN's small supercell that was done for the nearest 15 atoms, out to about the second neighbours, and every method takes the outer ones' part from there. HSE06 and PBEsol take the change from the small supercell to the large one from r²SCAN. Further out, to about 9 Å, the change in the force constants comes from the defect's strain and the pure crystal's third-order constants.", "Each phonon's rate of scattering is the T-matrix's, which holds to all orders for one defect in an endless crystal (after Mingo and others, 2010). It's averaged over the defect's orientations, multiplied by the concentration, and added to the phonon's other rates. A rate that is given for a frequency is a weighted mean over the phonons within about 12% of it, each scaled to it as the fourth power (or within about 20% and as the square, for the pure crystal's). So near a sharp resonance it can be far from the rate at that very frequency. Mass and bonds interfere, so their separate parts don't add up to the whole. A resonance here is a frequency at which one scattering channel's phase shift rises through an odd multiple of π/2, where that channel scatters as strongly as it can. It may be sharp or very broad, and is counted only if the shift goes on by at least 0.1π before it falls back. The shifts are found with the crystal's spectrum smoothed over about 0.2% of its highest frequency, so a resonance that needs a sharper feature of that spectrum, such as a flat band's edge, isn't counted. In 200 tests on coarser grids of frequencies and wavevectors, 96% gave the same result within 3%. In the others the lowest resonance moved by up to 60%, or was found on only one grid.", "The pure crystal was relaxed in each method, at 0 K and with no thermal expansion. HSE06's was relaxed in r²SCAN with the hybrid's change in the forces and stress added, as found in a supercell of 63 atoms.", "Its harmonic force constants come from moving each atom by ±0.02 Å, in r²SCAN in a supercell of 224 atoms. HSE06's and PBEsol's are those, plus the method's own difference from r²SCAN in 63 atoms. Each supercell has one k-point, away from Γ, and a cutoff of 420 eV. The dipoles' long-range part has VASP's Born charges in PBEsol, and the electronic permittivity in r²SCAN from our DFT code. It's multiplied by 1.07 in HSE06 and 0.89 in PBEsol, as fitted to their distant force constants.", "Its third- and fourth-order constants were fitted to the forces in small, randomly shaken supercells, in r²SCAN and in PBEsol. HSE06 has no fit of its own. It takes r²SCAN's, with the third order multiplied by 0.97, the ratio of the two methods' cubic forces in one shaken supercell.", "The conductivity is the lattice's alone, with three-phonon, four-phonon and natural isotope scattering, and is a mean over directions unless one is named. Relaxation times were summed over a mesh of 4,761 wavevectors, except in the three lowest branches, which our own script summed over 6,000 distinct ones that crowd towards Γ. There the three- and four-phonon rates are interpolated, with the three-phonon ones near Γ calculated on meshes two and four times as fine. For longer waves than were calculated, both are taken to fall as the square of the frequency. What the full solution of the Boltzmann equation adds to the relaxation times' result was taken from a mesh of 729 wavevectors, and the tunnelling between branches was added."], "known_error": "This method missed our pass mark against measurements at 300 K. For 11 impurities that give few free carriers, r²SCAN's added thermal resistivity is typically off by a factor of 1.6, either way, where the mark was 1.5. The worst three are off by 2.5 to 3, and the conductivity itself typically by 22%. Of 21 pairs of their samples that differ clearly, 15 are in the right order. A twelfth impurity gave no result. No oxide is in that check. The change in the force constants is cut off beyond the nearest atoms, in every method alike. Against r²SCAN's own forces for a frozen sound wave, on ten dopants, that put the bonds' part of the scattering off by about 10% in the middle of the acoustic band, and by a typical factor of 1.5 (2.7 at worst) at the lowest frequencies tested, either way. Against published calculations of 12 defects, r²SCAN's added resistivity is within 40% for nine. For three shallow dopants it's about two to four times smaller than theirs, which we haven't explained."}, "results": {"r²SCAN": {"mean_conductivity_at_300_K_W_per_m_K": {"pure": 24.6, "1e17 per cm³": 24.6, "1e18 per cm³": 24.6, "1e19 per cm³": 24.6, "1e20 per cm³": 23.9, "1e21 per cm³": 20.4}, "defects_per_cm3_that_lower_it_by": {"a tenth": 4.6e+20, "half": "over 1e21"}, "with_1e20_defects_per_cm3": {"fall_at_300_K_percent": 2.9, "added_thermal_resistivity_at_300_K_m_K_per_kW": 1.2, "conductivity_at_300_K_with_part_of_the_scattering_W_per_m_K": {"the change of mass alone": 24.1, "the change of the bonds alone": 24.4}, "other_conductivities_W_per_m_K": {"across c, at 300 K": {"pure": 27.8, "with_defects": 26.9}, "along c, at 300 K": {"pure": 18.2, "with_defects": 18.0}, "at 200 K": {"pure": 43.5, "with_defects": 41.5}, "at 400 K": {"pure": 17.2, "with_defects": 16.8}, "at 600 K": {"pure": 10.6, "with_defects": 10.5}, "with boundaries that limit free paths to 20 nm, at 300 K": {"pure": 5.76, "with_defects": 5.52}, "with boundaries that limit free paths to 100 nm, at 300 K": {"pure": 10.4, "with_defects": 9.93}, "with boundaries that limit free paths to 1000 nm, at 300 K": {"pure": 17.0, "with_defects": 16.3}}, "below_which_half_of_the_heat_is_carried_by_relaxation_times_at_300_K": {"frequency_THz": {"pure": 1.7}, "free_path_nm": {"pure": 180}}, "mean_scattering_rates_of_phonons_at_300_K_per_ns": {"0.5 THz": {"by_the_defects": 0.003, "by_their_mass_alone": 0.0022, "by_their_bonds_alone": 0.00073, "in_the_pure_crystal": 1.8}, "1 THz": {"by_the_defects": 0.049, "by_their_mass_alone": 0.034, "by_their_bonds_alone": 0.011, "in_the_pure_crystal": 8.0}, "1.5 THz": {"by_the_defects": 0.27, "by_their_mass_alone": 0.19, "by_their_bonds_alone": 0.057, "in_the_pure_crystal": 21}, "2 THz": {"by_the_defects": 0.81, "by_their_mass_alone": 0.46, "by_their_bonds_alone": 0.25, "in_the_pure_crystal": 37}, "3 THz": {"by_the_defects": 6.6, "by_their_mass_alone": 0.79, "by_their_bonds_alone": 4.8, "in_the_pure_crystal": 130}, "4 THz": {"by_the_defects": 4.4, "by_their_mass_alone": 2.5, "by_their_bonds_alone": 1.4, "in_the_pure_crystal": 170}}}, "lowest_resonance": {"frequency_THz": 4.9}, "the_guest's_neighbours": [{"to": "3 O", "distance_Å": 1.84, "stretching_constant_eV_per_Å2": 7.5}, {"to": "1 O", "distance_Å": 1.9, "stretching_constant_eV_per_Å2": 4.1}, {"to": "1 O", "distance_Å": 1.92, "stretching_constant_eV_per_Å2": 3.8}], "Ga's_neighbours_in_the_pure_crystal": [{"to": "3 O", "distance_Å": 1.92, "stretching_constant_eV_per_Å2": 7.7}, {"to": "1 O", "distance_Å": 1.95, "stretching_constant_eV_per_Å2": 5.6}, {"to": "1 O", "distance_Å": 1.97, "stretching_constant_eV_per_Å2": 5.3}], "principal_stiffnesses_against_moving_that_atom_alone_eV_per_Å2": {"Al": [15.7, 22.7, 22.7], "Ga in the pure crystal": [17.6, 20.7, 20.7]}}, "HSE06": {"mean_conductivity_at_300_K_W_per_m_K": {"pure": 25.5, "1e17 per cm³": 25.5, "1e18 per cm³": 25.5, "1e19 per cm³": 25.4, "1e20 per cm³": 24.8, "1e21 per cm³": 21.4}, "defects_per_cm3_that_lower_it_by": {"a tenth": 5e+20, "half": "over 1e21"}, "with_1e20_defects_per_cm3": {"fall_at_300_K_percent": 2.7, "added_thermal_resistivity_at_300_K_m_K_per_kW": 1.1, "conductivity_at_300_K_with_part_of_the_scattering_W_per_m_K": {"the change of mass alone": 25.0, "the change of the bonds alone": 25.3}, "other_conductivities_W_per_m_K": {"across c, at 300 K": {"pure": 28.7, "with_defects": 27.8}, "along c, at 300 K": {"pure": 19.1, "with_defects": 18.8}, "at 200 K": {"pure": 44.8, "with_defects": 42.9}, "at 400 K": {"pure": 17.8, "with_defects": 17.4}, "at 600 K": {"pure": 11.0, "with_defects": 10.9}, "with boundaries that limit free paths to 20 nm, at 300 K": {"pure": 5.88, "with_defects": 5.64}, "with boundaries that limit free paths to 100 nm, at 300 K": {"pure": 10.7, "with_defects": 10.2}, "with boundaries that limit free paths to 1000 nm, at 300 K": {"pure": 17.4, "with_defects": 16.8}}, "below_which_half_of_the_heat_is_carried_by_relaxation_times_at_300_K": {"frequency_THz": {"pure": 1.7}, "free_path_nm": {"pure": 180}}, "mean_scattering_rates_of_phonons_at_300_K_per_ns": {"0.5 THz": {"by_the_defects": 0.0026, "by_their_mass_alone": 0.0021, "by_their_bonds_alone": 0.00048, "in_the_pure_crystal": 1.7}, "1 THz": {"by_the_defects": 0.042, "by_their_mass_alone": 0.032, "by_their_bonds_alone": 0.0072, "in_the_pure_crystal": 8.2}, "1.5 THz": {"by_the_defects": 0.24, "by_their_mass_alone": 0.17, "by_their_bonds_alone": 0.037, "in_the_pure_crystal": 20}, "2 THz": {"by_the_defects": 0.68, "by_their_mass_alone": 0.43, "by_their_bonds_alone": 0.16, "in_the_pure_crystal": 35}, "3 THz": {"by_the_defects": 5.5, "by_their_mass_alone": 0.61, "by_their_bonds_alone": 4.1, "in_the_pure_crystal": 120}, "4 THz": {"by_the_defects": 4.1, "by_their_mass_alone": 2.5, "by_their_bonds_alone": 1.2, "in_the_pure_crystal": 170}}}, "lowest_resonance": {"frequency_THz": 5.0}, "the_guest's_neighbours": [{"to": "3 O", "distance_Å": 1.85, "stretching_constant_eV_per_Å2": 6.7}, {"to": "2 O", "distance_Å": 1.91, "stretching_constant_eV_per_Å2": 3.6}], "Ga's_neighbours_in_the_pure_crystal": [{"to": "3 O", "distance_Å": 1.91, "stretching_constant_eV_per_Å2": 7.0}, {"to": "2 O", "distance_Å": 1.96, "stretching_constant_eV_per_Å2": 4.8}], "principal_stiffnesses_against_moving_that_atom_alone_eV_per_Å2": {"Al": [15.4, 22.3, 22.3], "Ga in the pure crystal": [17.0, 20.2, 20.2]}}, "PBEsol": {"mean_conductivity_at_300_K_W_per_m_K": {"pure": 23.3, "1e17 per cm³": 23.3, "1e18 per cm³": 23.3, "1e19 per cm³": 23.2, "1e20 per cm³": 22.7, "1e21 per cm³": 19.5}, "defects_per_cm3_that_lower_it_by": {"a tenth": 4.9e+20, "half": "over 1e21"}, "with_1e20_defects_per_cm3": {"fall_at_300_K_percent": 2.7, "added_thermal_resistivity_at_300_K_m_K_per_kW": 1.2, "conductivity_at_300_K_with_part_of_the_scattering_W_per_m_K": {"the change of mass alone": 22.9, "the change of the bonds alone": 23.1}, "other_conductivities_W_per_m_K": {"across c, at 300 K": {"pure": 26.2, "with_defects": 25.4}, "along c, at 300 K": {"pure": 17.5, "with_defects": 17.3}, "at 200 K": {"pure": 41.0, "with_defects": 39.2}, "at 400 K": {"pure": 16.3, "with_defects": 16.0}, "at 600 K": {"pure": 10.2, "with_defects": 10.1}, "with boundaries that limit free paths to 20 nm, at 300 K": {"pure": 5.48, "with_defects": 5.25}, "with boundaries that limit free paths to 100 nm, at 300 K": {"pure": 9.81, "with_defects": 9.41}, "with boundaries that limit free paths to 1000 nm, at 300 K": {"pure": 16.0, "with_defects": 15.5}}, "below_which_half_of_the_heat_is_carried_by_relaxation_times_at_300_K": {"frequency_THz": {"pure": 1.6}, "free_path_nm": {"pure": 190}}, "mean_scattering_rates_of_phonons_at_300_K_per_ns": {"0.5 THz": {"by_the_defects": 0.0032, "by_their_mass_alone": 0.0024, "by_their_bonds_alone": 0.00074, "in_the_pure_crystal": 1.9}, "1 THz": {"by_the_defects": 0.053, "by_their_mass_alone": 0.037, "by_their_bonds_alone": 0.011, "in_the_pure_crystal": 8.4}, "1.5 THz": {"by_the_defects": 0.29, "by_their_mass_alone": 0.2, "by_their_bonds_alone": 0.059, "in_the_pure_crystal": 22}, "2 THz": {"by_the_defects": 0.87, "by_their_mass_alone": 0.48, "by_their_bonds_alone": 0.27, "in_the_pure_crystal": 40}, "3 THz": {"by_the_defects": 5.0, "by_their_mass_alone": 1.0, "by_their_bonds_alone": 3.1, "in_the_pure_crystal": 120}, "4 THz": {"by_the_defects": 6.0, "by_their_mass_alone": 3.9, "by_their_bonds_alone": 1.8, "in_the_pure_crystal": 190}}}, "lowest_resonance": {"frequency_THz": 4.7}, "the_guest's_neighbours": [{"to": "3 O", "distance_Å": 1.85, "stretching_constant_eV_per_Å2": 6.9}, {"to": "2 O", "distance_Å": 1.91, "stretching_constant_eV_per_Å2": 4.0}], "Ga's_neighbours_in_the_pure_crystal": [{"to": "3 O", "distance_Å": 1.91, "stretching_constant_eV_per_Å2": 6.9}, {"to": "1 O", "distance_Å": 1.96, "stretching_constant_eV_per_Å2": 5.1}, {"to": "1 O", "distance_Å": 1.97, "stretching_constant_eV_per_Å2": 4.8}], "principal_stiffnesses_against_moving_that_atom_alone_eV_per_Å2": {"Al": [14.9, 21.3, 21.3], "Ga in the pure crystal": [16.3, 19.0, 19.0]}}}, "agreement": "At 300 K, 1e20 of these defects per cm³ lower the mean conductivity by 2.9% in r²SCAN, 2.7% in HSE06 and 2.7% in PBEsol. So the methods agree closely on the added resistivity, whose largest value is 1.11 times the smallest. Beside that of the Ga that it replaces, the guest's mean stiffness is 4% higher in r²SCAN, 5% higher in HSE06 and 6% higher in PBEsol. In every method the change of mass alone scatters more than that of the bonds. The lowest resonance is at 4.9 THz in r²SCAN, 5.0 THz in HSE06 and 4.7 THz in PBEsol.", "structure": {"host": {"cell_in_Å": {"r²SCAN": {"a": 3.317, "c": 25.809}, "HSE06": {"a": 3.313, "c": 25.837}, "PBEsol": {"a": 3.317, "c": 25.791}}, "sites_in_r²SCAN": [["Zn", "3a", 0.0, 0.0, -0.0004], ["In", "3a", 0.0, 0.0, 0.2153], ["Ga", "3a", 0.0, 0.0, 0.4313], ["O", "3a", 0.0, 0.0, 0.0973], ["O", "3a", 0.0, 0.0, 0.3548], ["O", "3a", 0.0, 0.0, 0.507], ["O", "3a", 0.0, 0.0, 0.9232]], "starting_structure": "a calculated one from the Materials Project"}, "the_guest's_place_in_r²SCAN_as_fractions_of_the_cell": [0.0, 0.0, 0.432], "nearby_atoms_in_r²SCAN_in_Å_from_the_guest_with_x_along_a_and_y_in_the_plane_of_a_and_b": [["Al", 0.0, 0.0, 0.0], ["O", -1.6, 0.92, -0.01], ["O", 0.0, -1.84, -0.01], ["O", 1.6, 0.92, -0.01], ["O", 0.0, 0.0, 1.9], ["O", 0.0, 0.0, -1.92], ["Zn", -1.64, 0.94, -2.55], ["Zn", 0.0, -1.89, -2.55], ["Zn", 1.64, 0.94, -2.55], ["Ga", 1.64, -2.85, -0.01], ["Ga", 1.65, 2.85, -0.01], ["Ga", -1.65, 2.85, -0.01], ["Ga", 3.29, 0.0, -0.01], ["Ga", -3.29, 0.0, -0.01], ["Ga", -1.64, -2.85, -0.01]]}, "notes": {"on all the methods": ["These values are for this defect alone, spread at random, with no clusters or precipitates. The higher concentrations may be far more than the crystal can dissolve.", "Spin–orbit coupling is left out.", "In r²SCAN, the added resistivity at 1e20 per cm³ changes by 0.13% without the finest mesh of wavevectors, by relaxation times, and by 0.13% if the second neighbours' own force constants come from the strain alone.", "The real material's atoms are disordered, which scatters phonons strongly. This ordered model conducts much better, so a defect lowers its conductivity by a larger share.", "The pure crystal's own force constants and scattering rates were calculated once beforehand, in 1,491 core-hours, which the runs below leave out."]}, "run_times": ["r²SCAN relaxation in VASP (63 atoms): 471 s on 16 vCPUs (AMD EPYC).", "r²SCAN force constants in VASP, 2 runs (63 atoms): 774 to 2,149 s each on 16 vCPUs (AMD EPYC, Intel Xeon).", "the change in the force constants, and the supercell's stability, 4 runs: 1 to 2 s each on 4 vCPUs (AMD EPYC, Intel Xeon).", "r²SCAN relaxation in VASP (175 atoms): 1,990 s on 32 vCPUs (AMD EPYC).", "r²SCAN force constants in VASP, 4 runs (175 atoms): 2,446 to 4,720 s each on 32 vCPUs (AMD EPYC).", "the T-matrix, and the Boltzmann equation in phono3py, 3 runs: 173 to 252 s each on 16 vCPUs (AMD EPYC, Intel Xeon).", "the scattering's phase shifts, for any resonances, 3 runs: 78 to 83 s each on 16 vCPUs (AMD EPYC, Intel Xeon).", "HSE06 relaxation in VASP (63 atoms): 824 s on 16 vCPUs (AMD EPYC).", "HSE06 force constants in VASP, 4 runs (63 atoms): 1,380 to 2,804 s each on 16 vCPUs (AMD EPYC, Intel Xeon).", "PBEsol relaxation in VASP (63 atoms): 170 s on 16 vCPUs (AMD EPYC).", "PBEsol force constants in VASP (63 atoms): 1,178 s on 16 vCPUs (AMD EPYC)."]}